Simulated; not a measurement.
{"formula": "La2W3O12", "space_group": "C2/c", "property": "Seebeck coefficient against doping and temperature", "of": {"carriers": "electrons"}, "method": {"name": "Boltzmann equation at a constant relaxation time, on r²SCAN's bands with spin–orbit coupling", "program": "The DFT code and BoltzTraP2 26.3.1", "known_error": "In our only tests with gaps over 1 eV in r²SCAN, on three oxides and TiCoSb, whose gaps reach 2.2 eV, it fell short of all 14 measured coefficients, typically by a third. Our checks add no k-points between the lines that a note describes, so a value can occasionally be off by several times what they show, above all where many bands cross near an edge, as in a supercell."}, "notes": ["Each mass is that of one parabolic band with as many electrons and the same conductivity or Seebeck coefficient.", "The values without an axis are for grains of all orientations side by side. In so low a symmetry the axes are the conductivity's principal ones, which are found anew at each doping and temperature.", "While one sign of carrier conducts, the coefficient depends on how the relaxation time changes with energy, and not on its length. The second set of values has scattering in proportion to the density of states, which in doped crystals missed measurements by more, nearly always falling short, and sometimes had the wrong sign.", "The highest power factor is sought among the dopings of 10¹⁷ to 10²¹ per cm³ that give the coefficient the carriers' own sign, and leave the Fermi level within 0.5 eV of the gap.", "Doping only moves the Fermi level in the static crystal's bands, which is crude at 10²¹ per cm³. Phonon drag and polarons are left out, and whether the crystal can be so doped or so heated isn't calculated.", "The remaining notes are on the crystal's structure and ground state.", "In a wide-gap oxide of Ti, V, Nb, Ta, Mo or W, the gap in r²SCAN is typically 0 to 15% below the measured edge of absorption, by our tests."], "structure": {"cell": {"a": 7.902, "b": 11.846, "c": 11.717, "beta": 109.42}, "sites": [["La", "8f", 0.1816, 0.1264, 0.096], ["W", "4e", 0, 0.8819, 0.25], ["W", "8f", 0.1543, 0.3537, 0.5464], ["O", "8f", 0.0123, 0.0404, 0.8853], ["O", "8f", 0.0685, 0.3001, 0.9617], ["O", "8f", 0.1179, 0.2126, 0.4266], ["O", "8f", 0.1373, 0.4613, 0.4413], ["O", "8f", 0.1909, 0.2043, 0.7803], ["O", "8f", 0.219, 0.4223, 0.69]], "relaxed_in": "r²SCAN", "starting_structure": "a calculated one from the Materials Project"}, "values": {"net_doping_per_cm3": [1e+18, 1e+19, 1e+20, 1e+21], "seebeck_coefficient_microvolt_per_K": {"300 K": [-593, -396, -206, -52], "600 K": [-678, -480, -284, -100], "900 K": [-726, -528, -331, -139]}, "seebeck_coefficient_with_scattering_by_density_of_states_microvolt_per_K": {"300 K": [-536, -339, -150, 9], "600 K": [-622, -423, -227, -40], "900 K": [-674, -476, -278, -84]}, "seebeck_coefficient_by_axis_microvolt_per_K": {"best conducting": {"300 K": [-593, -395, -204, -48], "600 K": [-677, -478, -282, -99], "900 K": [-723, -525, -327, -134]}, "second": {"300 K": [-598, -400, -210, -50], "600 K": [-679, -480, -284, -96], "900 K": [-726, -528, -330, -138]}, "third": {"300 K": [-589, -391, -202, -61], "600 K": [-681, -483, -288, -109], "900 K": [-733, -535, -338, -149]}}, "conductivity_over_relaxation_time_1e18_per_ohm_m_s": {"300 K": [0.011, 0.11, 1.1, 6.6], "600 K": [0.0069, 0.068, 0.66, 4.5], "900 K": [0.0043, 0.043, 0.41, 3.2]}, "conductivity_over_relaxation_time_by_axis_1e18_per_ohm_m_s": {"best conducting": {"300 K": [0.015, 0.15, 1.4, 8.6], "600 K": [0.0092, 0.091, 0.88, 5.9], "900 K": [0.0057, 0.056, 0.55, 4.2]}, "second": {"300 K": [0.01, 0.1, 1.0, 6.7], "600 K": [0.0066, 0.066, 0.64, 4.4], "900 K": [0.0041, 0.041, 0.4, 3.0]}, "third": {"300 K": [0.0077, 0.077, 0.72, 4.5], "600 K": [0.0048, 0.047, 0.46, 3.2], "900 K": [0.003, 0.03, 0.29, 2.3]}}, "fermi_level_above_the_conduction_band_bottom_eV": {"300 K": [-0.12, -0.06, 0.01, 0.12], "600 K": [-0.3, -0.18, -0.06, 0.09], "900 K": [-0.52, -0.34, -0.16, 0.04]}, "conductivity_mass_in_electron_masses": {"300 K": [2.5, 2.6, 2.7, 4.3], "600 K": [4.1, 4.1, 4.3, 6.3], "900 K": [6.6, 6.6, 6.8, 8.9]}, "seebeck_mass_in_electron_masses": {"300 K": [2.2, 2.2, 2.2, 1.7], "600 K": [2.1, 2.1, 2.1, 1.8], "900 K": [2.0, 2.0, 2.0, 1.8]}, "highest_power_factor_over_relaxation_time_1e10_W_per_m_K2_s": {"300 K": 4.7, "600 K": 6.7, "900 K": 7.0}, "doping_at_that_power_factor_per_cm3": {"300 K": 2e+20, "600 K": 3e+20, "900 K": 5e+20}, "seebeck_coefficient_at_that_power_factor_microvolt_per_K": {"300 K": -159, "600 K": -186, "900 K": -195}, "gap_of_these_bands_eV": 4.25}, "ground_state": {"method": "r²SCAN", "program": "dft", "energy_above_hull_meV_per_atom": 0, "magnetic_order": "none"}, "notes_on_the_results": {"notes": ["The bands have a gap of 4.25 eV, against a gap of 4.28 eV without spin–orbit coupling. r²SCAN puts empty f bands too low and filled ones too high, so these results would be unreliable if the narrow f bands of La lay near a band edge, which this calculation doesn't tell.", "Within 0.3 eV of their bottom, the conduction bands have minima at Γ (one valley), at the zone-boundary point k = (0, 1, 0) (one valley, 0.14 eV higher), at a point near k = (0.02, 0.75, 0) (2 valleys, 0.23 eV higher) and at the zone-boundary point k = (0, 1, 0.5) (one valley, 0.29 eV higher). Here k is in the reciprocal axes of the conventional cell. Valleys with a barrier of under 15 meV between them count as one. Where two bands cross, the interpolation can make the crossing look like a valley.", "The sums count the calculated bands' states within 1.2 eV of the band edges, with BoltzTraP2's limit on the Fermi function's argument (fd._FD_XMAX) set to 60. For the second set, our script finds the mean squared velocity at each energy in bins of 0.005 meV, on up to eight randomly shifted k-meshes.", "BoltzTraP2 interpolated the bands from 203 k-points that symmetry leaves distinct, and misses further points near the edges by about 2 meV. The crystal's lattice planes lie up to 11.1 Å apart, so each k-point near a band edge was put on a line of 12 across the zone, at right angles to those planes. As a check, the sums were repeated with lines of half as many, and with a Fourier series that is smoother from one line to the next, each time with other random shifts. That changes the given tables of Seebeck coefficients and conductivities by 4% or less, with a coefficient's size taken as at least 86 μV/K and at most 500."]}, "run_times": {"this_property": ["r²SCAN+SOC single point with band energies, 4 runs (34 atoms, 18 k-points): from 53 s (bands at 32 k-points) to 3.5 min (bands at 79 k-points) on 16 vCPUs, summing to 9.3 min.", "BoltzTraP2, band interpolation and Boltzmann transport, 3 runs (34 atoms, 36 bands): from 34 s (104 irreducible k-points) to 37 s (203 irreducible k-points) on 4 vCPUs (AMD EPYC), summing to 1.8 min.", "BoltzTraP2, band interpolation and search for valleys (34 atoms, 36 bands, 51 irreducible k-points): 2 s on 4 vCPUs (AMD EPYC).", "Together these used 2.6 vCPU-hours."]}}